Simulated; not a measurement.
{"formula": "CaNb2O6", "space_group": "C2/m", "property": "elastic stiffness", "method": {"name": "r²SCAN, from the stresses under strains of about 1% with the atoms relaxed, at 0 K", "program": "dft", "known_error": "In our tests of r²SCAN on semiconductors and insulators without moments, the bulk modulus was typically 6% from the measured one (167 crystals), and the shear modulus 4%, mostly too high (57)."}, "notes": ["The constants are the independent ones, in Voigt's notation, with x along a and y in the plane of a and b.", "The first three moduli are a polycrystal's, as Hill's means of Reuss's and Voigt's bounds, and they give the sound speeds and the Debye temperature. The hydrostatic bulk modulus is a single crystal's, in the limit of zero pressure. The minimum conductivity is Cahill's estimate of what vibrations alone would carry in the same solid fully disordered, at high temperature, and isn't the crystal's.", "An elastically stable crystal can still have unstable vibrations.", "The remaining notes are on the crystal's structure and ground state.", "In a wide-gap oxide of Ti, V, Nb, Ta, Mo or W, the gap in r²SCAN is typically 0 to 15% below the measured edge of absorption, by our tests."], "caution": "The crystal's structure or ground state is in some doubt; see the notes after the results.", "structure": {"cell": {"a": 9.989, "b": 3.816, "c": 7.229, "beta": 115.85}, "sites": [["Ca", "2a", 0, 0, 0], ["Nb", "4i", 0.18, 0, 0.6304], ["O", "4i", 0.0182, 0, 0.6888], ["O", "4i", 0.2993, 0, 0.432], ["O", "4i", 0.3377, 0, 0.8803]], "relaxed_in": "r²SCAN", "starting_structure": "a guess, made by putting other elements into another crystal's structure, and relaxing or resizing it with learned potentials"}, "values": {"bulk_modulus_GPa": 103, "shear_modulus_GPa": 51.8, "young_modulus_GPa": 133, "poisson_ratio": 0.28, "elastically_stable": true, "elastic_constants_GPa": {"C11": 161, "C12": 81.9, "C13": 73.1, "C22": 253, "C23": 52.9, "C33": 130, "C44": 52.5, "C55": 68.1, "C66": 46.4, "C15": 23.2, "C25": 5.2, "C35": -5.4, "C46": 12.9}, "density_g_per_cm3": 4.31, "hydrostatic_bulk_modulus_GPa": 98.8, "bulk_modulus_bounds_GPa": [98.8, 107], "shear_modulus_bounds_GPa": [47.8, 55.7], "universal_anisotropy_index": 0.91, "bulk_over_shear_modulus": 1.98, "young_moduli_along_x_y_z_GPa": [98.7, 208, 91.4], "linear_compressibilities_along_x_y_z_per_TPa": [2.98, 1.91, 5.23], "longitudinal_sound_speed_km_per_s": 6.31, "transverse_sound_speed_km_per_s": 3.47, "mean_sound_speed_km_per_s": 3.86, "debye_temperature_K": 480, "minimum_lattice_thermal_conductivity_W_per_m_K": 1.3}, "measured": ["Measured on CaNb2O6 (fersmite, Pbcn): density 4.79 g/cm³ (natural mineral, about 6 wt% rare-earth oxides and 2 wt% TiO2).", "Measured on CaNb2O6 (orthorhombic, Pbcn): density 4.7 g/cm³ (single crystal, directly measured, not X-ray, direct density measurement).", "Measured on CaNb2O6 (Pbcn): density 4.72 g/cm³."], "ground_state": {"method": "r²SCAN", "program": "dft", "energy_above_hull_meV_per_atom": 16, "magnetic_order": "none"}, "notes_on_the_results": {"notes": ["The remaining notes are on the crystal's structure and ground state.", "The crystal's relaxation moved far from the starting structure.", "The crystal lies 16 meV per atom above another structure of this formula, a measured one (COD 9000191) in space group Pbcn."]}, "run_times": {"this_property": ["r²SCAN relaxation in a fixed cell for the elastic constants, 9 runs (9 atoms, 180 k-points): from 8 s (6 steps) to 12 s (5 steps) on 16 vCPUs (AMD EPYC), summing to 92 s."]}}